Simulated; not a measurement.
{"formula": "Fe3Co4Ir", "space_group": "P4/mmm", "property": "orbital make-up of the electronic states", "method": {"name": "r²SCAN, with Löwdin's projections of the states", "program": "our DFT code", "known_error": "In our tests on 61 crystals, our DFT code and VASP agreed within 0.05 eV on a centre and 1 point on a share nine times in ten, but another choice of orbitals often changes a share by 10 to 60% of itself, and typically moves a centre by 0.1 eV, or by 0.3 for an early metal's d and 0.7 for a metal's p."}, "notes": ["Our DFT code projects the states on free atoms' orbitals, made orthogonal by Löwdin's method, and our own script averages over energy, so counts and shares are approximate.", "A shell's centre is the mean energy of the middle 80% of its filled states, over all its element's atoms, and its marks are the means around their 10% and 90% points. Its count includes its share of the bonds, so a formally empty shell has one too.", "Energies are from the Fermi level, and states are counted down to −12 eV. A shell may have gaps between its marks, so its centre is a mean and needn't be a level. Weight in a distant band can pull a mark far out, and the centre too.", "Densities of states are of both spins, and are converged to about 5%, except beside narrow peaks and in dips. Those at the Fermi level are averaged over about 0.1 eV, so beside a steep edge they take in its tail.", "The rest of the states lies in shells that aren't named, such as most elements' outer s, or in no orbital, as between the atoms. Most metals' empty p shells aren't projected on, so their neighbours' counts and shares take in part of that weight.", "These states are calculated without spin–orbit coupling, which would split Ir 5d.", "The remaining notes are on the crystal's structure and ground state.", "r²SCAN puts the magnetic metals Cr, Fe and Co too low in energy beside many of their compounds, so one that has been made can seem unstable, most of all where that element is among its competing phases.", "The magnetic orders were compared without spin–orbit coupling, which is strong on Ir, and can change which is lowest.", "r²SCAN can give a metal moments that are too large, or that the real one lacks, and can choose the wrong order."], "values": {"filled_shells": {"Fe 3d": {"electrons_per_atom": 6.6, "centre_eV": -3.45, "lower_mark_eV": -5.5, "upper_mark_eV": -1.6}, "Co 3d": {"electrons_per_atom": 7.7, "centre_eV": -3.05, "lower_mark_eV": -5.2, "upper_mark_eV": -1.3}, "Ir 5d": {"electrons_per_atom": 8.1, "centre_eV": -3.71, "lower_mark_eV": -5.9, "upper_mark_eV": -1.1}}, "states_at_the_fermi_level_per_eV_per_atom": 0.66, "mean_states_per_eV_per_atom_in_ranges_from_the_fermi_level": {"−1.5 to 0 eV": 0.6, "−0.3 to 0 eV": 0.56, "0 to 0.3 eV": 0.66, "0 to 1.5 eV": 1.1}, "shares_at_the_fermi_level_percent": {"Co 3d": 38, "Fe 3d": 31, "Ir 5d": 17, "the rest": 14}, "states_at_the_fermi_level_per_eV_per_atom_of_its_element": {"Fe 3d": 0.55, "Co 3d": 0.51, "Ir 5d": 0.89}}, "structure": {"cell": {"a": 4.011, "c": 5.885}, "sites": [["Fe", "1a", 0, 0, 0], ["Fe", "1b", 0, 0, 0.5], ["Fe", "1c", 0.5, 0.5, 0], ["Co", "4i", 0, 0.5, 0.2388], ["Ir", "1d", 0.5, 0.5, 0.5]], "relaxed_in": "r²SCAN", "starting_structure": "a calculated one from the Alexandria database"}, "ground_state": {"method": "r²SCAN", "program": "our DFT code", "energy_above_hull_meV_per_atom": 26, "magnetic_order": "ferromagnetic"}, "notes_on_the_results": {"notes": ["Within 1.5 eV of the Fermi level the density of states, per eV and atom and averaged over about 0.1 eV, is highest (2.16) at +1.45 eV. Within 1.5 eV of the Fermi level it is lowest (0.27) at −0.65 eV."]}, "run_times": {"this_property": ["Our DFT code, r²SCAN single point with density of states (8 atoms, 486 k-points, 2,816-point k-mesh for the density of states, spin-polarised): 21 s on 16 vCPUs (AMD EPYC)."]}}